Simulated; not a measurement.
{"formula": "Hg3Se2Cl2", "space_group": "I2_13", "property": "point defect", "of": {"defect": "F on Se's site"}, "method": {"name": "r²SCAN+rVV10 supercell at one k-point, searched from several starting structures in PBEsol, corrected for its size, and set against HSE06's band edges", "program": "VASP 6.6.1, with our DFT code for the band edges and the permittivity, and pydefect 0.10.1 for the correction"}, "notes": ["Charges from +1 to −1 were calculated, in a supercell of 56 atoms whose images lie 12.8 Å apart. There, at one mean-value k-point, away from Γ, VASP relaxed twelve defect structures with PBEsol, and then, with r²SCAN+rVV10, the best at each charge that the defect held. A relaxation stops, often at its first step in the second functional, once it is predicted to gain under 4 meV more in the first or 8 meV in the second, and that gain is counted. One that runs out of steps may have up to 50 meV left. The size correction (after Kumagai and Oba) uses a static permittivity of 14.2.", "The remaining notes are on the crystal's structure and ground state.", "The gap in r²SCAN+rVV10 is typically 20 to 30% too narrow, by our tests."], "caution": "Some of these results are doubtful; see the notes after them.", "values": {"host_band_gap_eV": 2.89, "stable_charges": [1, -1], "transition_levels": [{"charges": "+1/-1", "above_valence_band_eV": 2.0, "below_conduction_band_eV": 0.89}], "formation_energy_with_fermi_level_at_valence_band_top_eV": {"+1": -0.78, "-1": 3.23}, "formation_energy_with_fermi_level_in_mid_gap_eV": 0.67, "growth_for_these_energies": {"favours_the_defect": "most", "chemical_potentials_from_elements_at_0_K_eV": {"F": -2.48, "Se": -0.44}, "in_equilibrium_with": ["Cl₂ gas at 1000 K and 1 bar", "solid HgCl from the Materials Project", "solid HgF from the Materials Project"]}}, "structure": {"cell": {"a": 9.058}, "sites": [["Hg", "12b", 0.3084, 0, 0.25], ["Se", "8a", 0.2768, 0.2768, 0.2768], ["Cl", "8a", 0.0189, 0.0189, 0.0189]], "relaxed_in": "r²SCAN+rVV10", "starting_structure": "a measured one from the Crystallography Open Database"}, "ground_state": {"method": "r²SCAN+rVV10", "program": "our DFT code", "energy_above_hull_meV_per_atom": 0, "magnetic_order": "none"}, "notes_on_the_results": {"notes": ["Aligned by the mean electrostatic potential, HSE06's valence-band top lies 0.39 eV below r²SCAN+rVV10's, and its conduction-band bottom 0.28 eV above r²SCAN+rVV10's, whose gap is 2.21 eV with the supercell's settings. These values leave out spin–orbit coupling, which narrows the ground state's gap by 0.02 eV. Unless it is said below, a deep level stays put while those edges move, so its depth changes by that edge's shift.", "The level (+1/−1) takes more than one electron at once (negative U), and there the charge 0 lies 0.33 eV higher with its electron self-trapped (and its self-interaction taken out).", "At a charge of +1, it has 3 Hg at 2.34 Å, where Se had 3 Hg at 2.54 Å, and lies 0.8 Å off the site. At a charge of −1, it has 1 Hg at 2.11 Å, where Se had 3 Hg at 2.54 Å (of which 2 Hg are now 3.37 to 3.41 Å away), and lies 1.5 Å off the site.", "The following capture's numbers are only for information, and aren't settled, since one of its two states is never stable. At a charge of 0 the defect can capture a hole from the valence-band top, which frees 2.33 eV. The atoms then move, by 8.3 amu^½ Å in mass-weighted distance, and give 1.00 eV to phonons, so the emission peaks at 1.33 eV. Of that relaxation, 0.19 eV is the correction for the cell's size, mostly for the ions' polarisation beyond it. The motion and its forces are only those within the cell. By the forces that set off that motion, the phonons' mean energy is 18 meV, and so the Huang–Rhys factor is 56. That makes the band 0.31 eV wide at half its height in the cold, and 0.55 eV at 300 K. The two states' parabolas cross 0.44 eV up, which is the classical barrier to capture without light. Any error in HSE06's gap passes into these energies. This capture is at the level (+1/0), 2.33 eV above the valence-band top and 0.56 eV below the conduction-band bottom. That isn't among the levels above, since the state at a charge of 0 misses being stable by 0.33 eV where it comes nearest. In that state the electron traps itself. 45% of its orbital is on one Hg, with 19% on one Se and 16% in all on two Cl nearby. The Hg's bond to F, of 2.36 Å, lengthens by 0.31 Å, its bond to Se, of 2.59 Å, lengthens by 0.25 Å, and its 2 bonds to Cl, of 2.60 to 2.63 Å, lengthen by 0.28 Å. The Hg moves 0.26 Å relative to those neighbours.", "With the Fermi level at the valence-band top, the formation energy is 1.55 eV at a charge of 0. By these runs that charge is never stable.", "Cl₂ and F₂ are taken as no richer than at 1000 K and 1 bar, and all else is at 0 K. With the Fermi level less than 0.78 eV above the valence-band top its energy is below zero, so it would form until it had pushed the Fermi level back.", "Only the nearest neighbours are listed, so longer bonds may be left out. HSE06 often makes so wide a gap too narrow, by a few tenths of an eV or, in the widest, by over 2 eV, so levels may lie further from one edge or both than is given, and one just inside the true gap may be missed. The edges' error also passes into the formation energies of charged states, and of those with a shallow or localised carrier."], "on_the_method": {"known_error": "Twenty donors' levels were 0.15 eV from measured ones on average, but the seven deeper than 0.1 eV were 0.4 off and the worst 1.4; formation energies were 0.5 eV off for Schottky and Frenkel pairs, nearly all in halides, and a like calculation of neutral oxygen vacancies was 0.8 eV off."}}, "run_times": {"this_property": ["Our DFT code, r²SCAN single point, 2 runs (14 atoms): 10 s (3×3×3 k-mesh) and 23 s (5×5×5 k-mesh) on 4 vCPUs (Intel Xeon).", "Our DFT code, r²SCAN single point with band energies, 2 runs (14 atoms, 3×3×3 k-mesh): 20 s (bands at 9 k-points) and 23 s (bands at 22 k-points) on 4 vCPUs (Intel Xeon).", "Our DFT code, HSE06 single point with band energies (14 atoms, 3×3×3 k-mesh, bands at 1 k-point): 30 s on 16 vCPUs (AMD EPYC).", "Our DFT code, r²SCAN single point with band energies (14 atoms, 4×4×4 k-mesh, bands at 4 k-points): 19 s on 4 vCPUs (Intel Xeon).", "Our DFT code, r²SCAN DFPT Γ-point phonons, permittivity and Born charges with their ground state (14 atoms, 4×4×4 k-mesh, further k-points of its own for the field's response): 45 s on 16 vCPUs (AMD EPYC).", "pydefect, finite-size charge corrections, 15 runs: 2 to 3 s each on 4 vCPUs, summing to 34 s.", "Its runs, timed or not, include those on the perfect crystal, and any on an element, but not those behind its hull of competing phases."]}}